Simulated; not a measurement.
{"formula": "Ra2MnF6", "space_group": "P-3m1", "property": "relaxed structure and formation energy", "method": {"name": "r²SCAN+U (U = 1.7 eV on Mn)", "program": "dft", "known_error": "On oxides and halides with a U in our tests, it missed measured formation enthalpies by 0.03 eV per atom and volumes by 1% on average."}, "notes": ["DFT took every step of the relaxation. No distortion of lower symmetry was looked for, except any that an order of spins or orbitals brings, so the crystal may be unstable against one.", "The values with spin–orbit coupling rest on a further run, with no atom moved and the spins started along c. All the others leave it out.", "The hull is built from a list of measured and predicted phases of these elements, in the same method. Most of those were relaxed by a learned potential and then loosely by DFT, which in a few left the potential's cell as it was.", "The energies of the metals with a U, and of O₂, F₂ and Cl₂, each have a shift that is fitted to measured formation enthalpies.", "In our tests on fluorides of Cr and Co, the method favoured the metal's higher valence by about 0.2 eV per metal atom, which bears on the energy above the hull.", "The formation energy is relative to bcc Ra, Mn's fitted energy and F₂'s fitted energy.", "Our list of phases has no other structure of this formula, so none was compared.", "Nearly all the compounds of Ra from which the hull is built are copies of like elements' compounds, so a missing competing phase is likelier than usual.", "Radium has no stable isotope, so this crystal is radioactive.", "Its gap is called direct or indirect in the zone of the magnetic cell, which is twice as large as the crystal's primitive cell and folds its bands.", "In our tests on five chlorides and bromides, the gap in r²SCAN with a U was up to 1.5 eV too narrow. We have tested no fluoride, whose gap may be several eV too narrow.", "r²SCAN+U can choose the wrong magnetic order, or give one to a crystal that really has none."], "caution": "Some of these results are doubtful; see the notes after them.", "values": {"formation_energy_eV_per_atom": -3.723, "energy_above_hull_meV_per_atom": 0, "band_gap_eV": 4.47, "gap_is_direct": true, "least_direct_gap_eV": 4.47, "density_g_per_cm3": 7.14, "volume_Å3_per_atom": 16.06, "magnetic_order": "antiferromagnetic", "kind_of_order_is_decided_in_this_method": false, "net_moment_μB_per_formula_unit": 0.0, "formation_energy_with_spin_orbit_eV_per_atom": -3.72, "band_gap_with_spin_orbit_eV": 4.48, "dimensions_of_bonding": 3, "is_polar": false, "nearest_neighbours_Å": {"Mn–F": 2.11, "Ra–F": 2.82}, "neighbours": {"Ra": "12 F (3 at 2.82, 3 at 2.85 and 6 at 3.02 Å) [RaF₁₂ anticuboctahedron]", "Mn": "6 F at 2.11 Å [MnF₆ octahedron, angles 84 to 96°]", "F": "1 Mn at 2.11 Å and 4 Ra (1 at 2.82, 1 at 2.85 and 2 at 3.02 Å)"}, "shortest_distances_of_other_pairs_Å": {"Ra–Mn": 3.69}, "lowest_mixture_of_other_formulas": [{"formula": "RaMnF4", "space_group": "Cmc2_1", "share_of_atoms": 0.667, "formation_energy_eV_per_atom": -3.538, "structure_is_by_analogy": true}, {"formula": "RaF2", "space_group": "Fm-3m", "share_of_atoms": 0.333, "formation_energy_eV_per_atom": -4.086}], "energy_above_that_mixture_meV_per_atom": -2}, "structure": {"cell": {"a": 6.025, "c": 4.596}, "sites": [["Ra", "2d", "1/3", "2/3", 0.2696], ["Mn", "1a", 0, 0, 0], ["F", "6i", 0.1742, 0.8258, 0.7656]], "relaxed_in": "r²SCAN+U (U = 1.7 eV on Mn)", "before_relaxation": {"source": "a guess, made by putting other elements into another crystal's structure, with its cell estimated from like compounds, by learned potentials and a fit to DFT's volumes", "space_group": "P-3m1", "cell": {"a": 5.969, "c": 4.719}, "sites": [["Ra", "2d", "1/3", "2/3", 0.2684], ["Mn", "1a", 0, 0, 0], ["F", "6i", 0.1763, 0.8237, 0.7616]]}}, "notes_on_the_results": {"notes": ["The lowest orders that were compared lie within 1 meV per magnetic atom of each other, so in this method the crystal would order only below about 10 K, if at all, unless other pairs of spins couple more strongly.", "Through its 12 F, Ra shares faces with 8 Ra and 3 Mn, and corners with 6 Ra and 3 Mn. Through its 6 F, Mn shares faces with 6 Ra, and corners with 6 Ra.", "The relaxed crystal is itself among the listed phases, one built by analogy with a form of Ba₂MnF₆.", "The magnetic order is undecided, since the lowest states are too close to rank with confidence.", "The gap depends on the order: in r²SCAN+U and on the same k-points, another state, with a net moment of 5.0 μB per formula unit, has a gap that is 0.18 eV narrower.", "Occupations of the d shells' natural orbitals, out of 1 for each spin, with U = 1.7 eV on Mn: Mn, majority 1.00 × 5 and minority 0.08 × 2, 0.03 × 2, 0.02."]}, "run_times": {"relaxation_and_ground_state": ["r²SCAN+U single point, 8 runs (spin-polarised): from 12 s (9 atoms, 60 k-points, light settings) to 47 s (9 atoms, 288 k-points) on 4 vCPUs (Intel Xeon), summing to 3.1 min.", "r²SCAN+U single point (18 atoms, 144 k-points, spin-polarised): 31 s on 16 vCPUs (Intel Xeon).", "r²SCAN+U relaxation (9 atoms, 80 k-points, spin-polarised, 7 steps): 92 s on 4 vCPUs (Intel Xeon).", "r²SCAN+U single point with band energies, 2 runs (18 atoms, 144 k-points, spin-polarised): 26 s (bands at 20 k-points) and 37 s (bands at 84 k-points) on 16 vCPUs (Intel Xeon).", "r²SCAN+U single point with band energies (18 atoms, 24 k-points, bands at 12 k-points, spin-polarised): 40 s on 4 vCPUs (Intel Xeon).", "r²SCAN+U+SOC single point with band energies (18 atoms, 24 k-points, bands at 12 k-points): 78 s on 16 vCPUs (Intel Xeon).", "Together these used 67 vCPU-minutes."]}}